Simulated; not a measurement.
{"formula": "NaPdPSe4", "space_group": "I4/mcm", "property": "band gap", "method": {"name": "HSE06, without phonons or spin–orbit coupling, but for the values that name the coupling", "program": "dft", "known_error": "In our tests on nine compounds of Pd, Pt or Ir without moments, none an oxide, fluoride or chloride, HSE06 missed the measured gap by 0.3 eV on average, either way."}, "notes": ["Coordinates of k are in the reciprocal axes of the conventional cell."], "values": {"band_gap_eV": 1.68, "gap_type": "indirect", "valence_top_at": "zone-boundary point k = (0, 0, 1)", "conduction_bottom_at": "zone-boundary point k = (0.5, 0.5, 0)", "least_direct_gap_eV": 2.2, "least_direct_gap_at": "zone-boundary point k = (0.5, 0.5, 0)", "band_gap_with_spin_orbit_eV": 1.68}, "structure": {"cell": {"a": 7.478, "c": 13.017}, "sites": [["Na", "4a", 0, 0, 0.25], ["Pd", "4d", 0, 0.5, 0], ["P", "4b", 0, 0.5, 0.25], ["Se", "16l", 0.158, 0.658, 0.1377]], "relaxed_in": "r²SCAN+rVV10", "starting_structure": "a calculated one, made by putting other elements into a structure from the Materials Project or the Crystallography Open Database and relaxing it with the learned potential PET-OMat"}, "ground_state": {"method": "r²SCAN+rVV10", "program": "dft", "energy_above_hull_meV_per_atom": 15, "band_gap_eV": 0.96, "magnetic_order": "none"}, "notes_on_the_results": {"notes": ["Spin–orbit coupling doesn't change the gap in r²SCAN on this structure, and so is taken not to change HSE06's."]}, "run_times": {"this_property": ["HSE06 single point with band energies (14 atoms, 75 k-points, bands at 3 k-points): 49 s on 16 vCPUs (Intel Xeon).", "r²SCAN single point, 2 runs (14 atoms): 12 s (3×3×3 k-mesh) and 27 s (5×5×5 k-mesh) on 4 vCPUs (Intel Xeon).", "r²SCAN single point with band energies, 2 runs (14 atoms, 3×3×3 k-mesh): 14 s (bands at 7 k-points) and 21 s (bands at 30 k-points) on 4 vCPUs (Intel Xeon).", "r²SCAN+SOC single point with band energies (14 atoms, 3×3×3 k-mesh, with a search for the band edges over many further k-points): 6 s on 16 vCPUs (AMD EPYC).", "Together these used 20 vCPU-minutes.", "Of these, the runs added for a study of the band edges with spin–orbit coupling (methods run: r²SCAN, r²SCAN+SOC) used 6.5 vCPU-minutes.", "A calculation may also rest on runs that weren't added for it."]}}